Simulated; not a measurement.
{"formula": "In5SnBi2", "space_group": "Pbam", "property": "plasma frequency and Fermi velocity", "method": {"name": "r²SCAN+rVV10", "program": "The DFT code and BoltzTraP2 26.3.1", "known_error": "In our tests on 28 metals, its plasma frequencies missed the measured ones by 13% in the median and were mostly too high, most of all in the magnets Fe and FeSn, at 1.7 and 2.6 times the measured."}, "notes": ["BoltzTraP2 interpolated the bands from 10850 irreducible k-points. The sums over the Fermi surface are at 300 K, without spin–orbit coupling. The plasma frequency is Drude's, unscreened. All electrons are taken to have one mean free path λ, which isn't calculated. Correlations that make electrons heavier are left out."], "values": {"plasma_frequency_eV": 6.12, "rms_fermi_velocity_1e5_m_per_s": 9.38, "resistivity_times_mean_free_path_1e-16_ohm_m2": 13.1, "lowest_plasma_frequency_eV": 5.64, "highest_plasma_frequency_eV": 6.72, "resistivity_times_mean_free_path_along_best_axis_1e-16_ohm_m2": 11.3, "resistivity_times_mean_free_path_along_worst_axis_1e-16_ohm_m2": 14.6}, "structure": {"cell": {"a": 7.378, "b": 13.985, "c": 4.292}, "sites": [["In", "2a", 0, 0, 0], ["In", "4g", -0.0106, 0.2435, 0], ["In", "4h", 0.2599, 0.8761, 0.5], ["Sn", "2c", 0, 0.5, 0], ["Bi", "4h", 0.2433, 0.6271, 0.5]], "relaxed_in": "r²SCAN+rVV10", "starting_structure": "a calculated one from the Alexandria database"}, "ground_state": {"method": "r²SCAN+rVV10", "program": "dft", "energy_above_hull_meV_per_atom": 77, "magnetic_order": "none"}, "notes_on_the_results": {"notes": ["The plasma frequency is 6.72 eV along c, 5.95 along b and 5.64 along a, with a root mean square of 6.12. On their own k-mesh, these sums have 0.45 states per eV and atom at the Fermi level.", "The resistivity times λ is 11.3 × 10⁻¹⁶ Ω m² along c, 13.9 along b and 14.6 along a, with a harmonic mean of 13.1."]}, "run_times": {"this_property": ["r²SCAN+rVV10 single point with band energies, 23 runs (16 atoms, 96 k-points): from 10 s (bands at 45 k-points) to 3.6 min (bands at 1,356 k-points) on 16 vCPUs, summing to 32 min.", "BoltzTraP2, band interpolation and Boltzmann transport, 5 runs (16 atoms): from 7 s (12 bands, 45 irreducible k-points) to 22 s (13 bands, 1,475 irreducible k-points) on 4 vCPUs (AMD EPYC), summing to 58 s.", "BoltzTraP2, band interpolation and Boltzmann transport, 2 runs (16 atoms): 62 s (14 bands, 3,913 irreducible k-points) and 8.4 min (13 bands, 10,850 irreducible k-points) on 32 vCPUs.", "Together these used 14 vCPU-hours."]}}